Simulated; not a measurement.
{"series": "Defects between the atoms in cubic BN, at a charge of +3, as scatterers of heat", "what_changes": "the guest", "about": "These values are gathered from the members' own records, and the series may have further members that aren't given here. A pair of members is compared in the methods that have both. The methods disagree on it if two put it in opposite orders, each by more than any stated margin, and it's otherwise too close to tell if one is within that margin. Signs are counted likewise. A percentage is null where the mean size is within the margin. Agreement between methods doesn't show that they're right.", "quantities": [{"quantity": "the thermal resistivity that 1e20 defects per cm³ add at 300 K, in m K/kW", "methods_and_checks": ["Each value is from VASP's force constants in that method, our T-matrix for one defect, and phono3py's Boltzmann equation, with our own sum over the three lowest branches. HSE06 and PBEsol take part of their force constants from r²SCAN, so the three aren't independent. Scattering by free carriers is left out, and for dopants that give them the measured added resistivity is typically four times r²SCAN's. For other impurities r²SCAN's is typically off by a factor of 1.6, either way. Both missed our pass mark of 1.5. Defects nearly always lower the conductivity, so the tally of signs says little here."], "members": [{"member": "Al", "r²SCAN": 2.49, "HSE06": 2.26, "PBEsol": 2.36}, {"member": "P", "r²SCAN": 2.54, "HSE06": 2.19, "PBEsol": 2.36}, {"member": "As", "r²SCAN": 3.64, "HSE06": 3.32, "PBEsol": 3.47}], "agreement": {"all methods": {"on_each_member's_sign": {"agree": 3, "disagree": 0}, "on_each_pair's_order": {"agree": 2, "disagree": 1}}, "HSE06 against r²SCAN": {"on_each_member's_sign": {"agree": 3, "disagree": 0}, "on_each_pair's_order": {"agree": 2, "disagree": 1}, "mean_difference": -0.3, "mean_absolute_difference_as_percent_of_the_mean_size": 10.4, "mean_absolute_difference_in_changes_between_members_as_percent_of_their_mean_size": 10.4}, "PBEsol against r²SCAN": {"on_each_member's_sign": {"agree": 3, "disagree": 0}, "on_each_pair's_order": {"agree": 2, "disagree": 0, "too_close_to_tell": 1}, "mean_difference": -0.16, "mean_absolute_difference_as_percent_of_the_mean_size": 5.5, "mean_absolute_difference_in_changes_between_members_as_percent_of_their_mean_size": 4.3}}}, {"quantity": "the fall in the conductivity, as a mean over directions, at 300 K with 1e20 defects per cm³, in per cent", "methods_and_checks": ["Each value is from VASP's force constants in that method, our T-matrix for one defect, and phono3py's Boltzmann equation, with our own sum over the three lowest branches. HSE06 and PBEsol take part of their force constants from r²SCAN, so the three aren't independent. Scattering by free carriers is left out, and for dopants that give them the measured added resistivity is typically four times r²SCAN's. For other impurities r²SCAN's is typically off by a factor of 1.6, either way. Both missed our pass mark of 1.5. Defects nearly always lower the conductivity, so the tally of signs says little here."], "members": [{"member": "Al", "r²SCAN": 66.3, "HSE06": 66.5, "PBEsol": 66.6}, {"member": "P", "r²SCAN": 66.7, "HSE06": 65.8, "PBEsol": 66.6}, {"member": "As", "r²SCAN": 74.1, "HSE06": 74.4, "PBEsol": 74.6}], "agreement": {"margin": 1.0, "all methods": {"on_each_member's_sign": {"agree": 3, "disagree": 0}, "on_each_pair's_order": {"agree": 2, "disagree": 0, "too_close_to_tell": 1}}, "HSE06 against r²SCAN": {"on_each_member's_sign": {"agree": 3, "disagree": 0}, "on_each_pair's_order": {"agree": 2, "disagree": 0, "too_close_to_tell": 1}, "mean_difference": -0.133, "mean_absolute_difference_as_percent_of_the_mean_size": 0.7, "mean_absolute_difference_in_changes_between_members_as_percent_of_their_mean_size": 15.4}, "PBEsol against r²SCAN": {"on_each_member's_sign": {"agree": 3, "disagree": 0}, "on_each_pair's_order": {"agree": 2, "disagree": 0, "too_close_to_tell": 1}, "mean_difference": 0.233, "mean_absolute_difference_as_percent_of_the_mean_size": 0.4, "mean_absolute_difference_in_changes_between_members_as_percent_of_their_mean_size": 7.7}}}]}